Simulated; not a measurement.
{"fragment": "SiO", "formula": "SiO", "face": "CsCl-type RuSi(110)", "about": "Part of a network of reactions for the thermal atomic layer deposition of RuSi on itself. The slab was cut from the crystal at rev-vdW-DF2's lattice (a = 2.931 Å), and is 6.3 Å thick, with its lowest 50% of atoms held and Ru and Si outermost. In rev-vdW-DF2 it had the lowest surface energy of 8 endings of 5 low-index faces that aren't polar, each in its smallest cell, at chemical potentials midway between those of the film's equilibria with its two neighbouring solids. In rev-vdW-DF2's tests of this slab with Cl, CO and an adatom, a finer k-mesh than the energies' moved an energy of adsorption by up to 0.03 eV (1.5%), a wider cell (where the site was the same) by 0.02 eV (1.1%), and more held layers by 0.04 eV (2.2%), where the percentages are of those energies' mean size. The film is taken to be this form of the crystal, though it may grow in another, or be amorphous.", "method": "Plane-wave PAW DFT. rev-vdW-DF2 made the structures and vibrations, from starts that learned potentials proposed, and r²SCAN+rVV10, optB88-vdW and RPBE are single points on those structures. optB88-vdW is close kin to rev-vdW-DF2, so their agreement shows little, and RPBE has no dispersion, so it binds large fragments too weakly. A star marks what is adsorbed. Each fragment is alone in its cell on a clean face, where a film that grows is crowded and rough. Energies are electronic, with no zero-point energy unless they say so. The slab is Ru32Si32, with its lowest 32 atoms held, in a cell of 0.97 nm² by 22.5 Å, with a dipole correction. Its k-mesh is 2×2 shifted for structures and 3×3 for energies, which are extrapolated from a Gaussian smearing of 0.2 eV. Each energy had a search for lower electronic states. rev-vdW-DF2's also tested for a magnet, and the other methods have spin only where it found one. Free molecules and solids were relaxed in rev-vdW-DF2 too, in cells and meshes of their own, and each method has one cutoff for them and the slab. Atoms count as bonded within 1.22 times the sum of their covalent radii plus 0.1 Å, and hollows of different stacking aren't told apart. Wavenumbers are with the slab held still, so by the reduced mass the stretch of a bond to one of its atoms is too low, by up to about half where that atom is much the lighter.", "search": "The learned potential PET-MAD relaxed 40 starts, which were made by docking it at random sites. It then tried 16 changes to the lowest. Another learned potential relaxed 48 more starts. DFT relaxed 5 of the proposed structures.", "known_errors": ["Against 9 binding energies of H, O and small molecules on Ru, Rh and Ir, derived from measurements, the mean absolute error was 0.33 eV (29% of the mean size) in rev-vdW-DF2, 0.49 (43%) in r²SCAN+rVV10, 0.33 (29%) in optB88-vdW and 0.29 (25%) in RPBE. In rev-vdW-DF2, all of them were too strong. RPBE's error is mostly that of NH₃ and two alkanes, which it binds too weakly or not at all. In rev-vdW-DF2, 7 differences between them of over 0.2 eV (0.61 on average) were 25% off, and 100% had the right sign. So rev-vdW-DF2 missed our pass mark (0.2 eV and 25%, with differences under 50% off and 85% right in sign). Trends between faces are barely tested. No measured case had a halogen, a precursor or a large ligand, or was on Mo or a compound.", "No measured case had B, Si, P, a bare cluster or a C–C scission, and the error in an energy of formation grows with each atom.", "A random 75 early fragments were searched again, about three times as hard and from another seed. In rev-vdW-DF2 that found a state over 0.1 eV lower (3% of a mean formation energy) in 6 of them, by at most 0.8 eV. The larger ones among them had had about 50 to 65 starts on PET-MAD, where later ones have 112."], "adsorption_energy_eV": {"reaction": "SiO(g) → SiO*", "rev-vdW-DF2": -1.98, "r²SCAN+rVV10": -2.31, "optB88-vdW": -1.87, "RPBE": -1.61, "range": "0.70 eV, 36% of their mean size (0.44 eV without RPBE)", "signs": "agree"}, "formation_energy_eV": {"reaction": "H2O(g) + SiH4(g) → SiO* + 3 H2(g)", "rev-vdW-DF2": -0.67, "r²SCAN+rVV10": -0.56, "optB88-vdW": -0.64, "RPBE": -0.26, "range": "0.41 eV, 77% of their mean size (0.11 eV without RPBE)", "signs": "agree"}, "desorption": {"about": "Whole, by detailed balance with an ideal gas, assuming that every collision sticks with no barrier, on 15 sites a nm². It may react sooner. The adsorbate's atoms vibrate harmonically on a rigid slab, with imaginary modes and those under 50 cm⁻¹ raised to that, which understates the entropy of what is loosely bound.", "°C": [200, 300, 400], "rev-vdW-DF2_zero_point_change_on_adsorbing_eV": 0.04, "free_energy_of_adsorption_at_10_Pa_eV": {"rev-vdW-DF2": [-0.83, -0.6, -0.38], "r²SCAN+rVV10": [-1.16, -0.93, -0.71], "optB88-vdW": [-0.72, -0.49, -0.27], "RPBE": [-0.46, -0.23, -0.01]}, "log10_rate_constant_per_s": {"rev-vdW-DF2": [-4.8, -1.3, 1.2], "r²SCAN+rVV10": [-8.3, -4.2, -1.3], "optB88-vdW": [-3.6, -0.3, 2.0], "RPBE": [-0.8, 2.0, 4.0], "range": [7.5, 6.2, 5.3], "range_without_RPBE": [4.7, 3.9, 3.3]}}, "in_rev-vdW-DF2": {"bonded": "Si to 2 Ru and 2 Si", "bonds_to_the_slab_Å": {"Si2–Ru(s)": [2.39, 2.39], "Si2–Si(s)": [2.85, 2.85]}, "own_bonds_Å": {"O1–Si2": 1.53}, "bader_charge_e": 0.2, "bader_charges_e": {"O1": -1.35, "Si2": 1.55}, "work_function_eV": {"clean": 5.14, "with_it": 6.24}, "d_band_centre_of_the_bonded_atoms_when_clean_eV": -1.33, "largest_move_of_a_slab_atom_Å": 0.1, "wavenumbers_cm-1": "48 106 164 181 255 1164", "poses_and_their_eV_above_it_on_the_structures_mesh": [["Si to 2 Ru and 2 Si", 0.0], ["O to 1 Ru; Si to 2 Ru", 0.17]], "structure_Å": "O1 0.00 0.00 3.34; Si2 0.00 0.00 1.81; Si(s) -1.75 1.24 -0.07; Si(s) 1.76 -1.24 -0.07; Ru(s) -0.83 -1.19 -0.09; Ru(s) 0.84 1.18 -0.09"}, "run_times": ["a search for a fragment's poses with the learned potential PET-MAD (66 atoms): 162 s on 16 vCPUs (AMD EPYC).", "relaxations with a learned potential, and not DFT (66 atoms): 5 s on one shared H100.", "rev-vdW-DF2 relaxation of a slab, 6 runs (64 to 66 atoms): 22 to 85 s each on 16 vCPUs (AMD EPYC).", "rev-vdW-DF2 single point on a slab, with a search for lower electronic states, 3 runs (64 to 66 atoms): 13 to 191 s each on 16 vCPUs (AMD EPYC).", "r²SCAN+rVV10 single point on a slab, with a search for lower electronic states, 2 runs (64 to 66 atoms): 57 to 97 s each on 16 vCPUs (AMD EPYC).", "optB88-vdW single point on a slab, with a search for lower electronic states, 2 runs (64 to 66 atoms): 25 to 33 s each on 16 vCPUs (AMD EPYC).", "RPBE single point on a slab, with a search for lower electronic states, 2 runs (64 to 66 atoms): 15 to 32 s each on 16 vCPUs (AMD EPYC).", "rev-vdW-DF2 force constants of an adsorbate by finite differences in the DFT code (66 atoms): 162 s on 16 vCPUs (AMD EPYC)."]}